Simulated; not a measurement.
{"formula": "TaNb3Ni2", "space_group": "Fmm2", "property": "electric field gradients and quadrupole couplings", "method": {"name": "r²SCAN", "program": "our DFT code", "known_error": "In our tests on 74 crystals, 83 quadrupole couplings of various elements lay typically 10% from the measured ones, and within 25% four times in five, though small ones can be far off."}, "notes": ["The gradients are for atoms at rest. Vzz is the tensor's principal value of largest size. A coupling is the size of eQVzz/h, for the isotope's tabulated quadrupole moment Q (Stone, IAEA, INDC(NDS)-0833, 2021). A site's number counts its element's sites in the structure's order.", "Spin–orbit coupling is left out, which can move the gradients at and beside Ta. In our tests it moved some heavy elements' by next to nothing, and Bi's in Bi₂Se₃ by over half.", "The gradient at Ni is less sure than the known error says. In our repeats of gradients over 0.3 × 10²¹ V/m² that passed our other checks, our DFT code's and VASP's sizes differed by over a quarter at 17 of 48 sites of Ni and 12 of 44 of Ir, against 4% of all others."], "caution": "Some of these results are doubtful; see the notes after them.", "structure": {"cell": {"a": 4.855, "b": 8.721, "c": 8.816}, "sites": [["Ta", "4a", 0, 0, 0], ["Nb", "4a", 0, 0, 0.3176], ["Nb", "8c", 0, 0.158, 0.6598], ["Ni", "8b", 0.25, 0.25, 0.4097]], "relaxed_in": "r²SCAN", "starting_structure": "a calculated one, made by putting other elements into a structure from the Materials Project or the Crystallography Open Database and relaxing it with the learned potential PET-OMat"}, "values": {"sites": {"Ta": {"Vzz_1e21_V_per_m2": -11.3, "asymmetry": 0.64, "isotope": "181Ta", "quadrupole_coupling_size_MHz": 864, "highest_NQR_line_MHz": 177}, "Nb1": {"Vzz_1e21_V_per_m2": -3.72, "asymmetry": 0.71, "Vzz_axis": "along b", "isotope": "93Nb", "quadrupole_coupling_size_MHz": 28.8, "highest_NQR_line_MHz": 4.6}, "Nb2": {"Vzz_1e21_V_per_m2": -5.7, "asymmetry": 0.46, "Vzz_axis": "along c", "isotope": "93Nb", "quadrupole_coupling_size_MHz": 44.1, "highest_NQR_line_MHz": 7.22}, "Ni": {"Vzz_1e21_V_per_m2": 2.32, "asymmetry": 0.05, "isotope": "61Ni", "quadrupole_coupling_size_MHz": 9.1, "highest_NQR_line_MHz": 4.55}}}, "ground_state": {"method": "r²SCAN", "program": "our DFT code", "energy_above_hull_meV_per_atom": 1, "magnetic_order": "none"}, "notes_on_the_results": {"notes": ["By Löwdin's projections, Nb1's d orbitals hold 4.39 electrons, and dxy + dx²−y² − (dxz + dyz)/2 − dz² is +0.06, with z along the axis of Vzz; Nb2's d orbitals hold 4.38 electrons, and dxy + dx²−y² − (dxz + dyz)/2 − dz² is +0.03, with z along the axis of Vzz. These counts move charge from anions to cations, so they compare only between sites with like neighbours, and to about 0.03 electron. A positive imbalance makes Vzz more positive, but uneven p orbitals, which aren't counted, often outweigh it.", "At Ta and Ni, a coarser mesh of k-points may change the gradient by up to a quarter, or by 0.04 × 10²¹ V/m² where it is small."]}, "run_times": {"this_property": ["Our DFT code, r²SCAN single point with electric field gradients, 2 runs (6 atoms): 23 s (13×13×13 k-mesh) and 30 s (17×17×17 k-mesh) on 16 vCPUs (AMD EPYC).", "Our DFT code, r²SCAN single point (6 atoms, 10×10×10 k-mesh): 45 s on 4 vCPUs (AMD EPYC).", "Together these used 17 vCPU-minutes."]}}